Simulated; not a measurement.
{"molecule": "NS", "what": "The cross section and rate for the ionisation of nitrogen monosulfide by electrons, with its polarisability, in the gas", "formula": "NS", "about": "Each species is calculated as one molecule in vacuum, in its lowest form found. Molecules are chosen to fill series, and some have never been made.", "series": ["The ions of diatomic nitrides, in the gas", "The ions of MS, in the gas"], "method": {"structure": "The lowest form found of the neutral, a doublet, from starts that the learned potential OrbMol-v2 proposed. It was relaxed in ωB97X-D3(BJ), in PySCF.", "cross_section": "The binary-encounter-Bethe (BEB) model of Kim and Rudd (Phys. Rev. A 50, 3954), a formula with no fitted constant, on the binding and kinetic energies of Hartree–Fock orbitals from PySCF 2.15.1. Those are in def2-TZVP. The level with the largest share (91%) of the orbital that ωB97X-D3(BJ)'s ion lacks is moved to ωB97M-V's vertical ionisation energy, as is any that lies above that, and the others keep Hartree–Fock's energies, which are often too deep. The rates depend strongly on those levels, so they're rougher than the peak. It's the total over all the ions that a collision gives, but leaves out excitation followed by autoionisation. Orbitals of like energies are listed together. Atoms beyond Ne have that basis uncontracted, and SBKJC core potentials, after Huo and Kim (Chem. Phys. Lett. 319, 576). Ionisation from those cores is left out.", "on_G₀W₀'s_levels": "The same sum, on ωB97X-D3(BJ)'s orbitals in that basis, with their binding energies from PySCF's G₀W₀ (density-fitted, by analytic continuation), and with no level moved. Each estimates a band of the photoelectron spectrum, without spin–orbit coupling, though beyond about 20 eV a real band often breaks up into satellites. Levels that DFT puts deeper than 40 eV only keep DFT's energies, and are marked so. A level's make-up is Löwdin's, in the free atoms' orbitals. Each spin has levels of its own, which only roughly stand for the ion's multiplets.", "dipole_and_polarisability": "ωB97M-V without its VV10 term, in PySCF, with all electrons in x2c-TZVPPall and diffuse functions. The polarisability is the electronic part alone, from the dipole in small static fields."}, "checks_against_measurements": ["On 13 measured peak cross sections of main-group molecules (etchants, CO2 and halides of Si, Ga, Ge and Sn), BEB on Hartree–Fock's levels is off by a mean of 1.54 Å² (20.6%), and it misses the limits that were set beforehand (20% in values, 50% in their differences, and 85% of those with the right sign). Its mean signed error is -9.8%, and its largest is 3.71 Å². Its differences between related molecules are 38% off, and 10 of the 11 that are clearly not zero have the right sign. On those 13, BEB on G₀W₀'s levels is off by 22.7%, and misses the limits too. On 7 more (alcohols, oxides of nitrogen and C2H2), which are too few to judge, the two are off by 12.5% and 20.6%, or 16.1% and 19.5% with a rough value for SiMe4.", "The rates, and the cross sections away from the peak, aren't checked.", "On 240 measured photoelectron bands up to 20 eV, of 50 small closed-shell molecules with no metal (matched in order), G₀W₀ is off by a mean of 0.24 eV (1.6%) and at most 1.0 eV, which passes the limit of 3% that was set beforehand. On 58 measured first bands of closed shells, many with heavy atoms, G₀W₀ is off by a mean of 0.15 eV (1.3%) and at most 0.5 eV, which passes the limit of 3% that was set beforehand. Radicals' aren't checked.", "On 16 measured polarisabilities (of hydrides, halides, three metallocenes and OsO4), ωB97M-V is off by a mean of 0.31 Å³ (3.6%), which passes the limit of 6% that was set beforehand, as do its trends. It had no case like this one, so this counts as unchecked."], "vertical_ionisation_energy_eV": {"ωB97M-V": 9.02, "PBE0-D3(BJ)": 9.27, "r²SCAN-D4": 9.21, "B2GP-PLYP-D3(BJ)": 8.81, "CCSD(T)": 8.85}, "Hartree–Fock_orbitals_[binding_eV,kinetic_eV,electrons]": [[9.8, 31.5, 1, "moved to the ionisation energy"], [12.4, 22.0, 1], [13.8, 21.1, 1], [14.2, 41.5, 1], [15.2, 38.2, 1], [15.5, 40.8, 1], [17.0, 39.7, 1], [20.5, 34.3, 1], [22.1, 30.5, 1], [32.6, 34.1, 1], [35.0, 47.3, 1], [425.4, 602.2, 2]], "BEB_cross_section_Å²": {"10 eV": 0.0834, "12 eV": 0.258, "15 eV": 0.665, "20 eV": 1.67, "30 eV": 3.17, "50 eV": 4.39, "70 eV": 4.65, "100 eV": 4.52, "200 eV": 3.58, "500 eV": 2.09, "1000 eV": 1.27}, "its_peak": {"eV": 74, "Å²": 4.65}, "BEB_rate_coefficient_for_Maxwellian_electrons_m³_per_s": {"kT = 2 eV": {"value": 1.4e-16, "with_the_methods'_highest_and_lowest_ionisation_energies": [1.2e-16, 1.6e-16]}, "kT = 3 eV": {"value": 1e-15, "with_the_methods'_highest_and_lowest_ionisation_energies": [9.4e-16, 1.1e-15]}, "kT = 5 eV": {"value": 6.3e-15, "with_the_methods'_highest_and_lowest_ionisation_energies": [6e-15, 6.5e-15]}, "kT = 10 eV": {"value": 3.2e-14, "with_the_methods'_highest_and_lowest_ionisation_energies": [3.1e-14, 3.3e-14]}}, "on_G₀W₀'s_levels": {"G₀W₀_levels_[binding_eV,kinetic_eV,electrons,make-up]": [[9.1, 37.5, 1, "54% S 3p, 44% N 2p"], [13.0, 26.6, 1, "58% S 3p, 40% N 2p"], [13.4, 43.2, 1, "55% N 2p"], [13.9, 28.3, 2, "54% S 3p, 44% N 2p"], [14.0, 43.9, 1, "56% N 2p, 20% S 3p"], [14.5, 32.5, 1, "53% N 2p, 45% S 3p"], [19.0, 32.9, 1, "47% S 3s, 25% N 2s"], [20.0, 32.7, 1, "49% S 3s, 24% N 2s"], [28.5, 38.4, 1, "44% N 2s, 34% S 3s"], [29.1, 40.7, 1, "47% N 2s, 32% S 3s"], [394.0, 601.5, 2, "100% N 1s", "DFT's"]], "BEB_cross_section_Å²": {"10 eV": 0.0717, "12 eV": 0.227, "15 eV": 0.658, "20 eV": 1.78, "30 eV": 3.4, "50 eV": 4.73, "70 eV": 5.0, "100 eV": 4.86, "200 eV": 3.84, "500 eV": 2.24, "1000 eV": 1.35}, "its_peak": {"eV": 74, "Å²": 5.01}, "BEB_rate_coefficient_for_Maxwellian_electrons_m³_per_s": {"kT = 2 eV": 1.3e-16, "kT = 3 eV": 1e-15, "kT = 5 eV": 6.5e-15, "kT = 10 eV": 3.4e-14}, "agreement": "Its first level, at 9.05 eV, is within 1% of ωB97M-V's vertical ionisation energy without its spin–orbit shift. Its peak is 8% above that on Hartree–Fock's levels, and its rate at kT = 3 eV is 1% below theirs."}, "in_ωB97M-V": {"dipole_moment_D": 1.9, "mean_polarisability_Å³": 3.84}, "atoms_in_ωB97X-D3(BJ)_Å": "N 0.000 0.000 0.000; S -1.325 -0.507 0.426", "run_times": ["ωB97X-D3(BJ) relaxations of a neutral species, with its vibrations, and its single points in four functionals and with spin–orbit coupling, and its ions at that structure, its Hartree–Fock orbitals and its dipole in small fields, in PySCF (2 atoms): 52 s on 4 vCPUs (AMD EPYC).", "ωB97X-D3(BJ) single points of a neutral and its cation, with the neutral's Hartree–Fock orbitals and G0W0 levels, in PySCF (2 atoms): 10 s on 4 vCPUs (AMD EPYC)."]}